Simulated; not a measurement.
{"formula": "ErCrTeO6", "space_group": "P-31c", "property": "orbital make-up of the electronic states", "method": {"name": "r²SCAN+U (U = 1 eV on Cr), with Löwdin's projections of the states", "program": "our DFT code", "known_error": "In our tests on eleven compounds of Cr to Ni, VASP's U, which acts on other orbitals than our DFT code's, gave the d states 1 to 9 points more of the valence edge, in one made the lowest empty state another band's, and moved the d states' centre up by up to 0.4 eV and the anion's p down by up to 0.6 in the five where those were compared, while another choice of orbitals often changes a share by 10 to 60% of itself."}, "notes": ["Our DFT code projects the states on free atoms' orbitals, made orthogonal by Löwdin's method, and our own script averages over energy, so counts and shares are approximate.", "A shell's centre is the mean energy of the middle 80% of its filled states, over all its element's atoms, and its marks are the means around their 10% and 90% points. Its count includes its share of the bonds, so a formally empty shell has one too.", "What a shell has below the lowest energy that is counted, as in the 2s bands of N, O and F, is left out, so its count can be short.", "Energies are from the valence-band top, and states are counted down to −12 eV, or −17 for Te 5s. A shell may have gaps between its marks, so its centre is a mean and needn't be a level. Weight in a distant band can pull a mark far out, and the centre too.", "The U lowers the filled states of the shell that it acts on and raises the empty ones, so these figures depend on its size.", "The shares of the highest filled and the lowest empty state are means over any states that are degenerate with them. Those within 0.3 eV can differ, since a flatter band nearby can outweigh that state.", "The rest of the states lies in shells that aren't named, such as most elements' outer s, or in no orbital, as between the atoms. Most metals' empty p shells aren't projected on, so their neighbours' counts and shares take in part of that weight.", "The d shell of Er is wide enough to take in part of the neighbours' states, so its weight in the filled states can be too high.", "These states are calculated without spin–orbit coupling, which would split Te 5p.", "The remaining notes are on the crystal's structure and ground state.", "Er is calculated as trivalent, with its 4f electrons held in the core, so their moment and levels are left out. Its PAW file is pslibrary's, regenerated with an added f projector that was set by agreement with VASP.", "In our tests on oxides, the gap in r²SCAN with a U missed measured ones by 0.5 eV on average, and was about as often too wide as too narrow.", "The ground state's values with spin–orbit coupling are our DFT code's without it, plus the changes that VASP finds in r²SCAN+U, since our DFT code can't add it with our PAW files that hold 4f electrons in the core.", "r²SCAN+U can choose the wrong magnetic order, or give one to a crystal that really has none."], "caution": "The crystal's structure or ground state is in some doubt; see the notes after the results.", "values": {"filled_shells": {"Er 5d": {"electrons_per_atom": 1.1, "centre_eV": -3.9, "lower_mark_eV": -6.6, "upper_mark_eV": -1.8}, "Cr 3d": {"electrons_per_atom": 4.1, "centre_eV": -1.97, "lower_mark_eV": -5.2, "upper_mark_eV": -0.2}, "Te 5s": {"electrons_per_atom": 0.7, "centre_eV": -9.99, "lower_mark_eV": -10.1, "upper_mark_eV": -7.7}, "Te 5p": {"electrons_per_atom": 1.2, "centre_eV": -6.18, "lower_mark_eV": -6.6, "upper_mark_eV": -4.5}, "O 2p": {"electrons_per_atom": 5.0, "centre_eV": -3.27, "lower_mark_eV": -6.1, "upper_mark_eV": -1.4}}, "shares_within_0.3_eV_of_the_valence_band_top_percent": {"Cr 3d": 57, "O 2p": 38, "Er 5d": 1, "Te 5p": 1, "Te 5s": 1, "the rest": 2}, "shares_within_0.3_eV_of_the_conduction_band_bottom_percent": {"O 2p": 31, "Te 5s": 27, "Cr 3d": 21, "Er 5d": 11, "the rest": 9}, "shares_of_the_highest_filled_state_percent": {"Cr 3d": 53, "O 2p": 44, "Er 5d": 1, "the rest": 2}, "shares_of_the_lowest_empty_state_percent": {"O 2p": 30, "Te 5s": 23, "Cr 3d": 10, "the rest": 36}}, "structure": {"cell": {"a": 5.108, "c": 9.597}, "sites": [["Er", "2b", 0, 0, 0], ["Cr", "2c", "1/3", "2/3", 0.25], ["Te", "2d", "2/3", "1/3", 0.25], ["O", "12i", 0.009, 0.3633, 0.639]], "relaxed_in": "r²SCAN+U (U = 1 eV on Cr)", "starting_structure": "a calculated one from the Materials Project"}, "ground_state": {"method": "r²SCAN+U", "program": "our DFT code", "energy_above_hull_meV_per_atom": 0, "magnetic_order_without_4f_moments": "antiferromagnetic"}, "notes_on_the_results": {"notes": ["The remaining notes are on the crystal's structure and ground state.", "Learned potentials relaxed some other structures of this formula and put them higher, and DFT didn't calculate them, so one may still be lower."]}, "run_times": {"this_property": ["Our DFT code, r²SCAN+U single point with density of states (36 atoms, 45 k-points, 462-point k-mesh for the density of states, spin-polarised): 4.4 min on 16 vCPUs (AMD EPYC)."]}}